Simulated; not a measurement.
{"formula": "WMo3Se2S6", "space_group": "P3m1", "property": "relaxed structure and formation energy", "method": {"name": "r²SCAN+rVV10", "program": "dft", "known_error": "On layered crystals in our tests, it missed measured formation enthalpies by 0.08 eV per atom and volumes by 1.9% on average. Its competing phases and elements may have used one too. Put on one zero, their energies agreed within 0.13 meV per atom in nine of ten, but about one magnetic run in fifty ended in another state."}, "notes": ["The values with spin–orbit coupling rest on a further run, with no atom moved. All the others leave it out.", "The hull is built from a list of measured and predicted phases of these elements, in the same method. Most of those were relaxed by a learned potential and then loosely by DFT, which in a few left the potential's cell as it was.", "In our tests the cohesive energies of 22 transition metals missed by 0.4 eV per atom on average, and a compound carries its elements' errors in proportion.", "A label such as Mo1 counts that element's sites, in the structure's order.", "The formation energy is relative to bcc W, bcc Mo, trigonal Se and orthorhombic S₈."], "caution": "Some of these results are doubtful; see the notes after them.", "values": {"formation_energy_eV_per_atom": -0.904, "energy_above_hull_meV_per_atom": 10, "cohesive_energy_eV_per_atom": 5.09, "band_gap_eV": 0.82, "gap_is_direct": false, "least_direct_gap_eV": 0.98, "density_g_per_cm3": 6.09, "volume_Å3_per_atom": 18.69, "magnetic_order": "none", "formation_energy_with_spin_orbit_eV_per_atom": -0.896, "band_gap_with_spin_orbit_eV": 0.8, "least_direct_gap_with_spin_orbit_eV": 0.89, "dimensions_of_bonding": 2, "is_polar": true, "nearest_neighbours_Å": {"Mo–S": 2.41, "W–S": 2.41, "Mo–Se": 2.51}, "neighbours": {"W": "6 S at 2.41 Å and 6 W at 3.20 Å [WS₆ trigonal prism]", "Mo1 and Mo2": "6 S at 2.41 Å and 6 Mo at 3.20 Å [MoS₆ trigonal prism]", "Mo3": "6 Se at 2.51 Å and 6 Mo at 3.20 Å [MoSe₆ trigonal prism]", "Se1 and Se2": "3 Mo at 2.51 Å", "S1, S2, S4 and S5": "3 Mo at 2.41 Å", "S3 and S6": "3 W at 2.41 Å"}, "lowest_mixture_of_other_formulas": [{"formula": "MoS2", "space_group": "P6_3/mmc", "share_of_atoms": 0.375, "formation_energy_eV_per_atom": -0.991, "structure_is_from": "the Materials Project"}, {"formula": "Mo3Se4S2", "space_group": "Cmcm", "share_of_atoms": 0.375, "formation_energy_eV_per_atom": -0.834, "structure_is_from": "our own calculations"}, {"formula": "WS2", "space_group": "P6_3/mmc", "share_of_atoms": 0.25, "formation_energy_eV_per_atom": -0.916, "structure_is_from": "the Materials Project"}], "energy_above_that_mixture_meV_per_atom": 10}, "structure": {"cell": {"a": 3.203, "c": 25.244}, "sites": [["W", "1a", 0, 0, 0], ["Mo", "1a", 0, 0, 0.4912], ["Mo", "1b", "1/3", "2/3", 0.2458], ["Mo", "1b", "1/3", "2/3", 0.7452], ["Se", "1a", 0, 0, 0.6781], ["Se", "1a", 0, 0, 0.8123], ["S", "1a", 0, 0, 0.1846], ["S", "1a", 0, 0, 0.3071], ["S", "1b", "1/3", "2/3", 0.0615], ["S", "1b", "1/3", "2/3", 0.4299], ["S", "1b", "1/3", "2/3", 0.5524], ["S", "1b", "1/3", "2/3", 0.9385]], "relaxed_in": "r²SCAN+rVV10", "before_relaxation": {"source": "a calculated one from the Alexandria database", "space_group": "P3m1", "cell": {"a": 3.221, "c": 28.554}, "sites": [["W", "1a", 0, 0, 0], ["Mo", "1a", 0, 0, 0.4942], ["Mo", "1b", "1/3", "2/3", 0.2479], ["Mo", "1b", "1/3", "2/3", 0.7454], ["Se", "1a", 0, 0, 0.6854], ["Se", "1a", 0, 0, 0.8053], ["S", "1a", 0, 0, 0.1935], ["S", "1a", 0, 0, 0.3024], ["S", "1b", "1/3", "2/3", 0.0547], ["S", "1b", "1/3", "2/3", 0.4398], ["S", "1b", "1/3", "2/3", 0.5487], ["S", "1b", "1/3", "2/3", 0.9453]]}}, "notes_on_the_results": {"notes": ["DFT reaches this structure both by itself and after a learned potential has taken the relaxation's first steps. No distortion of lower symmetry was looked for, except any that an order of spins or orbitals brings, so the crystal may be unstable against one.", "Through its 6 S, W shares edges with 6 W. Through their 6 S, Mo1 and Mo2 each share edges with 6 Mo. Through its 6 Se, Mo3 shares edges with 6 Mo.", "The strongest bonds, judged by their lengths, form layers, and the shortest contact between those is S–S at 3.61 Å.", "No moments survive from a start with parallel spins.", "The band gap is indirect, from Γ to K. The least direct gap lies at K.", "At its size, the gap in r²SCAN+rVV10 is typically 20 to 40% too narrow, by our tests, and can be under half the real one."]}, "run_times": {"relaxation_and_ground_state": ["The learned potential PET-MAD, first guess at the structure, which DFT may not use (12 atoms): 22 s on 4 vCPUs (AMD EPYC).", "r²SCAN+rVV10 single point, 3 runs (12 atoms): from 10 s (64 k-points) to 20 s (49 k-points, spin-polarised) on 4 vCPUs (AMD EPYC), summing to 49 s.", "r²SCAN+rVV10 relaxation, 3 runs (12 atoms): from 15 s (49 k-points, 3 steps) to 24 s (36 k-points, 7 steps) on 4 vCPUs (AMD EPYC), summing to 62 s.", "r²SCAN+rVV10 relaxation (12 atoms, 225 k-points, 2 steps): 9 s on 16 vCPUs (AMD EPYC).", "r²SCAN+rVV10 single point with band energies (12 atoms, 144 k-points, bands at 122 k-points): 18 s on 16 vCPUs (AMD EPYC).", "r²SCAN+rVV10 single point with band energies (12 atoms, 144 k-points, bands at 17 k-points): 17 s on 4 vCPUs (AMD EPYC).", "r²SCAN+rVV10+SOC single point with band energies (12 atoms, 64 k-points, bands at 9 k-points): 13 s on 16 vCPUs (AMD EPYC).", "Together these used 21 vCPU-minutes."]}}